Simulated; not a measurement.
{"formula": "MnC2O4·3H2O", "space_group": "Pcca", "property": "a calculation that gave no result", "of": {"calculation": "magnetocrystalline anisotropy", "settings": {"functional": "r2SCAN", "self-consistent": false}}, "method": {"name": "magnetocrystalline anisotropy, for the crystal as relaxed in r²SCAN+U+rVV10 (U = 1.7 eV on Mn)", "program": "dft"}, "notes": ["The remaining notes are on the crystal's structure and ground state.", "In our tests on oxides of divalent Mn or Ni, the gap in r²SCAN with a U was mostly too narrow, by up to 1.8 eV.", "r²SCAN+U+rVV10 can choose the wrong magnetic order, or give one to a crystal that really has none."], "structure": {"cell": {"a": 9.604, "b": 6.476, "c": 10.286}, "sites": [["Mn", "4d", 0.25, 0, 0.1509], ["H", "8f", 0.0282, 0.416, 0.1806], ["H", "8f", 0.1206, 0.318, 0.7893], ["H", "8f", 0.2439, 0.2279, 0.8779], ["C", "8f", 0.0181, 0.1082, 0.4732], ["O", "4c", 0, 0.512, 0.25], ["O", "8f", 0.0688, 0.1876, 0.1031], ["O", "8f", 0.1305, 0.1881, 0.5095], ["O", "8f", 0.1805, 0.1962, 0.8066]], "relaxed_in": "r²SCAN+U+rVV10 (U = 1.7 eV on Mn)", "starting_structure": "a measured one from the Crystallography Open Database"}, "ground_state": {"method": "r²SCAN+U+rVV10", "program": "dft", "energy_above_hull_meV_per_atom": 43, "magnetic_order": "antiferromagnetic"}, "notes_on_the_results": {"notes": ["The anisotropy is not settled, since the spins' response to spin–orbit coupling comes out unstable. An unstable response may be the method's fault, or the calculated collinear order may be no minimum.", "The remaining notes are on the crystal's structure and ground state.", "Its volume ends 6% smaller than in the measured structure from which it began. The calculation leaves out thermal and zero-point expansion."]}, "run_times": {"this_calculation": ["r²SCAN single point with force-theorem magnetic anisotropy, stopped by an error, 3 runs (64 atoms, 16 k-points, spin-polarised): 2.1 to 3.8 min each on 16 vCPUs (AMD EPYC), summing to 8.9 min."]}}